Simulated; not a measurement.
{"formula": "Er2CdS4", "space_group": "Fd-3m", "property": "the gap and the moments in a hybrid functional", "method": {"name": "a hybrid functional, starting from the crystal as relaxed in r²SCAN", "program": "dft", "settings": {"hybrid": "r2SCANh"}, "run_in": "r²SCANh", "as_run": ["The DFT code calculated the crystal as relaxed in r²SCAN, with no atom moved, in r²SCANh, which has 10% exact exchange at every range, with the rest of exchange and correlation from r²SCAN."], "in_general": "Bands and any moments are made self-consistent in the hybrid from the ground state's magnetic order, with atoms held and without spin–orbit coupling. The less a crystal screens, the more exact exchange it needs. In our tests against 125 nonmagnetic solids' measured gaps, HSE06 was mostly nearer where PBE0 gave under 5 eV, which averaged 0.5 too wide. PBE0 was nearer above. Beyond 6.5 eV both fell short. The DFT code gives the levels and the moments, and our own scripts find the band edges among them.", "caveats": ["The 4f electrons of Er are held in the core, so these bands lack their levels, some of which may really lie inside a gap.", "Our PAW files hold the 4f electrons of Er in the core, as those of a trivalent ion, so its 4f moments and levels are left out unless a method treats that shell by name."]}, "notes": ["The DFT code calculated the crystal as relaxed in r²SCAN, with no atom moved, in r²SCANh, which has 10% exact exchange at every range, with the rest of exchange and correlation from r²SCAN.", "The 4f electrons of Er are held in the core, so these bands lack their levels, some of which may really lie inside a gap."], "structure": {"origin_choice": 2, "cell": {"a": 11.155}, "sites": [["Er", "16c", 0, 0, 0], ["Cd", "8b", 0.375, 0.375, 0.375], ["S", "32e", 0.2425, 0.2425, 0.2425]], "relaxed_in": "r²SCAN", "starting_structure": "a measured one from the Crystallography Open Database"}, "values": {"band_gap_by_r²SCANh_in_eV": 2.16}, "notes_on_the_results": {"notes": ["Band gap (r²SCANh): 2.16 eV, direct, at Γ. r²SCAN's own gap is 1.58 eV, and direct."]}, "run_times": {"this_calculation": ["r²SCANh single point with band energies (14 atoms, 3×3×3 k-mesh, bands at 1 k-point): 22 s on 16 vCPUs (AMD EPYC)."]}}